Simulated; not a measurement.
{"material": "amorphous Si₀.₇Hf₀.₃O₂ on 4H-SiC", "family": "amorphous insulators on GaN and silicon carbide", "design": {"channel": "4H-SiC", "host": "Si", "guest": "Hf", "share": 0.3, "nitrogen": 0}, "what": "one periodic stack of amorphous Si₀.₇Hf₀.₃O₂ and 4H-SiC(0001), with two interfaces", "formula": "Hf10C120H24O80Si144", "method": "Quenched from the melt with the learned potential PET-MAD, and partly relaxed in r²SCAN with the channel's inner planes held. The barriers use this stack's line-up, HSE06 edges for the channel, and dielectric-dependent PBE0 edges for the vibrating glass. The channel is two mirrored halves, whose backs are capped with hydrogen and face each other across a gap.", "check_against_measurements": {"summary": "Barriers for holes were compared with 18 photoemission values from three groups, mostly of simple oxides on GaN. A change of insulator within one group's values was 0.63 eV off, against 1.03 eV for predicting no change, but among the metal oxides alone it was hardly better than predicting no change. Barriers for electrons failed the same check (1.6 eV off, no better than no change), and oxynitrides, the interface's own dipole and the other properties are unchecked.", "properties": {"barrier for holes": {"bar": "missed, with an error in a change of 0.63 eV, where 0.5 was allowed and predicting no change gives 1.03", "least_change_taken_as_resolved": "0.65 eV"}}, "failed": {"barrier for electrons": "an error in a change of 1.63 eV, against a bar of 0.50 and 1.60 for predicting no change"}}, "known_limit": "Against 12 measured cases on GaN and SiC, ten of this method's conduction edges were within about 0.8 eV, as often high as low. MgO's was about 3 eV too low, and that of an oxide of Al and Ti 1.5 eV too high. So a change in the barrier for electrons between insulators was no better than predicting none.", "caveats": ["By our own rule, a cell is partly crystallised if its cations' strongest Bragg peak is over half a perfect crystal's. Glassy ones have 0.15 to 0.4 of it, and some lie between.", "The hybrid's gaps of these glasses can miss those of real films by about 2 eV either way. Silica's is 9.9 eV against a measured 8.9 (Afanas'ev and Stesmans, 2000), and MgO's barriers on GaN are 2.3 eV for holes and 0.1 for electrons, against a measured 1.2 and 2.8 (Supardan and colleagues, 2019)."], "against_photoemission": "This very pair wasn't compared. In the check's SiO₂ on 4H-SiC, the insulator's conduction edge over the channel's valence edge is 0.13 eV above one group's measured value, and the barrier for holes is 0.88 eV above one group's measured value. This design may miss by another amount.", "quench_ps": 13.8, "partly_crystallised": false, "strongest_bragg_peak_of_the_cations": 0.192, "barriers_ev": {"electrons": 1.986, "holes": 3.324}, "r2scan_gap_at_one_k_point_ev": 2.457, "largest_force_left_ev_angstrom": 0.124, "structure_from_learned_potential": {"lattice_angstrom": [[9.228, 5.328, 0.0], [-9.228, 5.328, 0.0], [0.0, 0.0, 45.34]], "sites_fractional": [["Si", 0.9964, 0.4964, 0.605], ["Si", 0.16, 0.838, 0.6058], ["Si", 0.9939, 0.0087, 0.603], ["Si", 0.1708, 0.3364, 0.6039], ["Si", 0.3256, 0.6669, 0.604], ["Si", 0.3322, 0.1719, 0.6042], ["Si", 0.5047, 0.5076, 0.6062], ["Si", 0.6582, 0.8335, 0.6043], ["Si", 0.4999, 0.9945, 0.6062], ["Si", 0.6627, 0.3289, 0.6053], ["Si", 0.8296, 0.6699, 0.6045], ["Si", 0.829, 0.1645, 0.6028], ["C", 0.1589, 0.6684, 0.5912], ["C", 0.3331, 0.0012, 0.5927], ["C", 0.1656, 0.1685, 0.5894], ["C", 0.3362, 0.5043, 0.5911], ["C", 0.4929, 0.8307, 0.5897], ["C", 0.5014, 0.338, 0.5915], ["C", 0.6656, 0.67, 0.5903], ["C", 0.8257, 0.9982, 0.589], ["C", 0.6621, 0.1649, 0.5906], ["C", 0.8301, 0.4993, 0.5921], ["C", 0.9959, 0.838, 0.5913], ["C", 0.0002, 0.3333, 0.5906], ["Si", 0.1651, 0.6672, 0.5492], ["Si", 0.3334, 0.9998, 0.5498], ["Si", 0.1665, 0.167, 0.5485], ["Si", 0.3346, 0.501, 0.5492], ["Si", 0.4987, 0.8328, 0.5487], ["Si", 0.5006, 0.3346, 0.5494], ["Si", 0.6662, 0.6672, 0.549], ["Si", 0.8318, 0.9993, 0.5483], ["Si", 0.6652, 0.166, 0.549], ["Si", 0.8325, 0.4996, 0.5495], ["Si", 0.9993, 0.8341, 0.5492], ["Si", 0.0003, 0.3334, 0.5489], ["C", 0.1667, 0.5, 0.5351], ["C", 0.3333, 0.8333, 0.5351], ["C", 0.1667, 1.0, 0.5351], ["C", 0.3333, 0.3333, 0.5351], ["C", 0.5, 0.6667, 0.5351], ["C", 0.5, 0.1667, 0.5351], ["C", 0.6667, 0.5, 0.5351], ["C", 0.8333, 0.8333, 0.5351], ["C", 0.6667, 1.0, 0.5351], ["C", 0.8333, 0.3333, 0.5351], ["C", 0.0, 0.6667, 0.5351], ["C", 0.0, 0.1667, 0.5351], ["Si", 0.1667, 0.5, 0.4933], ["Si", 0.3333, 0.8333, 0.4933], ["Si", 0.1667, 1.0, 0.4933], ["Si", 0.3333, 0.3333, 0.4933], ["Si", 0.5, 0.6667, 0.4933], ["Si", 0.5, 0.1667, 0.4933], ["Si", 0.6667, 0.5, 0.4933], ["Si", 0.8333, 0.8333, 0.4933], ["Si", 0.6667, 1.0, 0.4933], ["Si", 0.8333, 0.3333, 0.4933], ["Si", 0.0, 0.6667, 0.4933], ["Si", 0.0, 0.1667, 0.4933], ["C", 0.1667, 0.6667, 0.4794], ["C", 0.3333, 0.0, 0.4794], ["C", 0.1667, 0.1667, 0.4794], ["C", 0.3333, 0.5, 0.4794], ["C", 0.5, 0.8333, 0.4794], ["C", 0.5, 0.3333, 0.4794], ["C", 0.6667, 0.6667, 0.4794], ["C", 0.8333, 0.0, 0.4794], ["C", 0.6667, 0.1667, 0.4794], ["C", 0.8333, 0.5, 0.4794], ["C", 0.0, 0.8333, 0.4794], ["C", 0.0, 0.3333, 0.4794], ["Si", 0.1667, 0.6667, 0.4378], ["Si", 0.3333, 0.0, 0.4378], ["Si", 0.1667, 0.1667, 0.4378], ["Si", 0.3333, 0.5, 0.4378], ["Si", 0.5, 0.8333, 0.4378], ["Si", 0.5, 0.3333, 0.4378], ["Si", 0.6667, 0.6667, 0.4378], ["Si", 0.8333, 0.0, 0.4378], ["Si", 0.6667, 0.1667, 0.4378], ["Si", 0.8333, 0.5, 0.4378], ["Si", 0.0, 0.8333, 0.4378], ["Si", 0.0, 0.3333, 0.4378], ["C", 1.0, 0.5, 0.4241], ["C", 0.1667, 0.8333, 0.4241], ["C", 0.0, 0.0, 0.4241], ["C", 0.1667, 0.3333, 0.4241], ["C", 0.3333, 0.6667, 0.4241], ["C", 0.3333, 0.1667, 0.4241], ["C", 0.5, 0.5, 0.4241], ["C", 0.6667, 0.8333, 0.4241], ["C", 0.5, 1.0, 0.4241], ["C", 0.6667, 0.3333, 0.4241], ["C", 0.8333, 0.6667, 0.4241], ["C", 0.8333, 0.1667, 0.4241], ["Si", 1.0, 0.5, 0.3823], ["Si", 0.1667, 0.8333, 0.3823], ["Si", 0.0, 0.0, 0.3823], ["Si", 0.1667, 0.3333, 0.3823], ["Si", 0.3333, 0.6667, 0.3823], ["Si", 0.3333, 0.1667, 0.3823], ["Si", 0.5, 0.5, 0.3823], ["Si", 0.6667, 0.8333, 0.3823], ["Si", 0.5, 1.0, 0.3823], ["Si", 0.6667, 0.3333, 0.3823], ["Si", 0.8333, 0.6667, 0.3823], ["Si", 0.8333, 0.1667, 0.3823], ["C", 0.1667, 0.6667, 0.3684], ["C", 0.3333, 0.0, 0.3684], ["C", 0.1667, 0.1667, 0.3684], ["C", 0.3333, 0.5, 0.3684], ["C", 0.5, 0.8333, 0.3684], ["C", 0.5, 0.3333, 0.3684], ["C", 0.6667, 0.6667, 0.3684], ["C", 0.8333, 0.0, 0.3684], ["C", 0.6667, 0.1667, 0.3684], ["C", 0.8333, 0.5, 0.3684], ["C", 0.0, 0.8333, 0.3684], ["C", 0.0, 0.3333, 0.3684], ["H", 0.1667, 0.6667, 0.3448], ["H", 0.3333, 0.0, 0.3448], ["H", 0.1667, 0.1667, 0.3448], ["H", 0.3333, 0.5, 0.3448], ["H", 0.5, 0.8333, 0.3448], ["H", 0.5, 0.3333, 0.3448], ["H", 0.6667, 0.6667, 0.3448], ["H", 0.8333, 0.0, 0.3448], ["H", 0.6667, 0.1667, 0.3448], ["H", 0.8333, 0.5, 0.3448], ["H", 0.0, 0.8333, 0.3448], ["H", 0.0, 0.3333, 0.3448], ["Si", 0.9979, 0.5104, 0.9986], ["Si", 0.1709, 0.8409, 0.0009], ["Si", 0.0008, 0.9964, 0.9987], ["Si", 0.1735, 0.3378, 0.9972], ["Si", 0.3315, 0.6676, 0.9996], ["Si", 0.3368, 0.1716, 0.0018], ["Si", 0.5013, 0.5042, 0.0016], ["Si", 0.6656, 0.8326, 0.0001], ["Si", 0.5019, 0.0046, 0.0006], ["Si", 0.6656, 0.3344, 0.0025], ["Si", 0.8285, 0.6667, 0.0024], ["Si", 0.8307, 0.1705, 0.9985], ["C", 0.167, 0.6709, 0.0135], ["C", 0.3367, 0.0047, 0.0148], ["C", 0.165, 0.1679, 0.0127], ["C", 0.333, 0.5016, 0.0137], ["C", 0.4994, 0.8352, 0.0129], ["C", 0.5012, 0.338, 0.0151], ["C", 0.6652, 0.6696, 0.016], ["C", 0.8348, 0.0032, 0.0115], ["C", 0.6681, 0.1683, 0.0154], ["C", 0.8321, 0.5017, 0.0147], ["C", 0.9996, 0.833, 0.0143], ["C", 0.0027, 0.3391, 0.0101], ["Si", 0.1665, 0.6672, 0.0553], ["Si", 0.3341, 0.0007, 0.056], ["Si", 0.1658, 0.167, 0.055], ["Si", 0.3328, 0.4999, 0.0554], ["Si", 0.4998, 0.8335, 0.0552], ["Si", 0.5003, 0.3343, 0.0563], ["Si", 0.6662, 0.6671, 0.0565], ["Si", 0.8338, 0.0008, 0.0547], ["Si", 0.667, 0.1666, 0.0562], ["Si", 0.8335, 0.5003, 0.056], ["Si", 0.0, 0.8335, 0.0558], ["Si", 0.0007, 0.3345, 0.0542], ["C", 0.1667, 0.5, 0.0693], ["C", 0.3333, 0.8333, 0.0693], ["C", 0.1667, 1.0, 0.0693], ["C", 0.3333, 0.3333, 0.0693], ["C", 0.5, 0.6667, 0.0693], ["C", 0.5, 0.1667, 0.0693], ["C", 0.6667, 0.5, 0.0693], ["C", 0.8333, 0.8333, 0.0693], ["C", 0.6667, 1.0, 0.0693], ["C", 0.8333, 0.3333, 0.0693], ["C", 0.0, 0.6667, 0.0693], ["C", 0.0, 0.1667, 0.0693], ["Si", 0.1667, 0.5, 0.1111], ["Si", 0.3333, 0.8333, 0.1111], ["Si", 0.1667, 1.0, 0.1111], ["Si", 0.3333, 0.3333, 0.1111], ["Si", 0.5, 0.6667, 0.1111], ["Si", 0.5, 0.1667, 0.1111], ["Si", 0.6667, 0.5, 0.1111], ["Si", 0.8333, 0.8333, 0.1111], ["Si", 0.6667, 1.0, 0.1111], ["Si", 0.8333, 0.3333, 0.1111], ["Si", 0.0, 0.6667, 0.1111], ["Si", 0.0, 0.1667, 0.1111], ["C", 0.1667, 0.6667, 0.125], ["C", 0.3333, 0.0, 0.125], ["C", 0.1667, 0.1667, 0.125], ["C", 0.3333, 0.5, 0.125], ["C", 0.5, 0.8333, 0.125], ["C", 0.5, 0.3333, 0.125], ["C", 0.6667, 0.6667, 0.125], ["C", 0.8333, 0.0, 0.125], ["C", 0.6667, 0.1667, 0.125], ["C", 0.8333, 0.5, 0.125], ["C", 0.0, 0.8333, 0.125], ["C", 0.0, 0.3333, 0.125], ["Si", 0.1667, 0.6667, 0.1666], ["Si", 0.3333, 0.0, 0.1666], ["Si", 0.1667, 0.1667, 0.1666], ["Si", 0.3333, 0.5, 0.1666], ["Si", 0.5, 0.8333, 0.1666], ["Si", 0.5, 0.3333, 0.1666], ["Si", 0.6667, 0.6667, 0.1666], ["Si", 0.8333, 0.0, 0.1666], ["Si", 0.6667, 0.1667, 0.1666], ["Si", 0.8333, 0.5, 0.1666], ["Si", 0.0, 0.8333, 0.1666], ["Si", 0.0, 0.3333, 0.1666], ["C", 1.0, 0.5, 0.1804], ["C", 0.1667, 0.8333, 0.1804], ["C", 0.0, 0.0, 0.1804], ["C", 0.1667, 0.3333, 0.1804], ["C", 0.3333, 0.6667, 0.1804], ["C", 0.3333, 0.1667, 0.1804], ["C", 0.5, 0.5, 0.1804], ["C", 0.6667, 0.8333, 0.1804], ["C", 0.5, 1.0, 0.1804], ["C", 0.6667, 0.3333, 0.1804], ["C", 0.8333, 0.6667, 0.1804], ["C", 0.8333, 0.1667, 0.1804], ["Si", 1.0, 0.5, 0.2221], ["Si", 0.1667, 0.8333, 0.2221], ["Si", 0.0, 0.0, 0.2221], ["Si", 0.1667, 0.3333, 0.2221], ["Si", 0.3333, 0.6667, 0.2221], ["Si", 0.3333, 0.1667, 0.2221], ["Si", 0.5, 0.5, 0.2221], ["Si", 0.6667, 0.8333, 0.2221], ["Si", 0.5, 1.0, 0.2221], ["Si", 0.6667, 0.3333, 0.2221], ["Si", 0.8333, 0.6667, 0.2221], ["Si", 0.8333, 0.1667, 0.2221], ["C", 0.1667, 0.6667, 0.236], ["C", 0.3333, 0.0, 0.236], ["C", 0.1667, 0.1667, 0.236], ["C", 0.3333, 0.5, 0.236], ["C", 0.5, 0.8333, 0.236], ["C", 0.5, 0.3333, 0.236], ["C", 0.6667, 0.6667, 0.236], ["C", 0.8333, 0.0, 0.236], ["C", 0.6667, 0.1667, 0.236], ["C", 0.8333, 0.5, 0.236], ["C", 0.0, 0.8333, 0.236], ["C", 0.0, 0.3333, 0.236], ["H", 0.1667, 0.6667, 0.2596], ["H", 0.3333, 0.0, 0.2596], ["H", 0.1667, 0.1667, 0.2596], ["H", 0.3333, 0.5, 0.2596], ["H", 0.5, 0.8333, 0.2596], ["H", 0.5, 0.3333, 0.2596], ["H", 0.6667, 0.6667, 0.2596], ["H", 0.8333, 0.0, 0.2596], ["H", 0.6667, 0.1667, 0.2596], ["H", 0.8333, 0.5, 0.2596], ["H", 0.0, 0.8333, 0.2596], ["H", 0.0, 0.3333, 0.2596], ["O", 0.8203, 0.1523, 0.6383], ["O", 0.279, 0.1136, 0.8268], ["O", 0.32, 0.3491, 0.7016], ["O", 0.2425, 0.7801, 0.6871], ["O", 0.1854, 0.0435, 0.9197], ["O", 0.0003, 0.7553, 0.9251], ["Si", 0.6811, 0.6129, 0.6633], ["Si", 0.6545, 0.1751, 0.951], ["O", 0.9939, 0.2592, 0.678], ["Si", 0.5778, 0.9055, 0.6681], ["O", 0.528, 0.9869, 0.6948], ["O", 0.0075, 0.9736, 0.9627], ["Si", 0.6512, 0.3047, 0.8381], ["O", 0.6648, 0.7585, 0.7609], ["O", 0.091, 0.5702, 0.9125], ["O", 0.9215, 0.8105, 0.7496], ["O", 0.0517, 0.3867, 0.797], ["Si", 0.6644, 0.663, 0.9513], ["O", 0.1141, 0.1686, 0.8598], ["Si", 0.4256, 0.8791, 0.7785], ["O", 0.331, 0.192, 0.6393], ["O", 0.5675, 0.9443, 0.7582], ["O", 0.7879, 0.6962, 0.8026], ["Hf", 0.2955, 0.2489, 0.9309], ["O", 0.6637, 0.8064, 0.9643], ["Si", 0.8465, 0.7638, 0.8347], ["O", 0.1834, 0.8677, 0.9654], ["O", 0.8394, 0.2934, 0.7559], ["O", 0.6422, 0.8314, 0.6397], ["O", 0.1903, 0.3408, 0.9051], ["Hf", 0.9555, 0.2022, 0.7697], ["O", 0.6613, 0.3841, 0.8697], ["O", 0.4632, 0.7388, 0.6823], ["O", 0.0196, 0.0607, 0.6878], ["O", 0.4096, 0.6252, 0.902], ["O", 0.8329, 0.0151, 0.7388], ["O", 0.5302, 0.1305, 0.8444], ["O", 0.1579, 0.5198, 0.6872], ["O", 0.7546, 0.9856, 0.6816], ["O", 0.845, 0.3834, 0.6896], ["Si", 0.6518, 0.3565, 0.9052], ["Hf", 0.2131, 0.22, 0.6693], ["O", 0.2021, 0.3491, 0.9604], ["O", 0.6606, 0.3171, 0.9667], ["O", 0.1052, 0.6021, 0.8228], ["Si", 0.1058, 0.0893, 0.829], ["O", 0.8188, 0.67, 0.6406], ["Hf", 0.2674, 0.5761, 0.7848], ["O", 0.279, 0.7586, 0.761], ["O", 0.3085, 0.5196, 0.7464], ["O", 0.1022, 0.8161, 0.7922], ["O", 0.8011, 0.1731, 0.9623], ["O", 0.9881, 0.4771, 0.6412], ["Si", 0.708, 0.9287, 0.7639], ["Si", 0.2812, 0.3624, 0.7356], ["O", 0.1899, 0.3438, 0.6394], ["Si", 0.1892, 0.3378, 0.8685], ["Si", 0.7723, 0.6933, 0.7676], ["O", 0.3598, 0.4182, 0.8601], ["Si", 0.8999, 0.0963, 0.6627], ["O", 0.9613, 0.7112, 0.8446], ["O", 0.3746, 0.3142, 0.757], ["O", 0.414, 0.0101, 0.7945], ["O", 0.5725, 0.3529, 0.814], ["O", 0.11, 0.2515, 0.7412], ["O", 0.5112, 0.974, 0.6417], ["Hf", 0.5423, 0.5735, 0.8818], ["O", 0.3481, 0.1888, 0.9665], ["Si", 0.0014, 0.4254, 0.8282], ["O", 0.2551, 0.8728, 0.8419], ["O", 0.634, 0.2021, 0.9165], ["O", 0.3342, 0.9942, 0.7346], ["O", 0.5169, 0.5206, 0.9651], ["O", 0.1384, 0.8462, 0.6418], ["O", 0.989, 0.045, 0.6382], ["O", 0.5186, 0.0272, 0.9644], ["O", 0.3654, 0.4872, 0.8047], ["Hf", 0.878, 0.8919, 0.7102], ["O", 0.3007, 0.0451, 0.6826], ["O", 0.9882, 0.5377, 0.9633], ["O", 0.1265, 0.1845, 0.8], ["O", 0.5338, 0.5286, 0.6426], ["O", 0.5644, 0.2335, 0.702], ["Si", 0.6755, 0.3384, 0.6764], ["O", 0.8051, 0.4816, 0.918], ["Si", 0.1739, 0.8763, 0.6765], ["Si", 0.0925, 0.9091, 0.942], ["O", 0.8249, 0.3523, 0.8315], ["O", 0.0134, 0.6023, 0.7397], ["O", 0.9592, 0.9382, 0.8317], ["O", 0.4996, 0.3618, 0.9116], ["O", 0.6711, 0.6561, 0.9167], ["Si", 0.105, 0.7558, 0.8246], ["O", 0.802, 0.6586, 0.9667], ["O", 0.7071, 0.708, 0.856], ["O", 0.6802, 0.4869, 0.6842], ["O", 0.0488, 0.8385, 0.7015], ["O", 0.4232, 0.765, 0.8025], ["Si", 0.4342, 0.0576, 0.705], ["O", 0.723, 0.533, 0.7555], ["O", 0.7221, 0.7304, 0.6891], ["O", 0.3184, 0.6561, 0.964], ["O", 0.7997, 0.026, 0.7919], ["Hf", 0.8241, 0.4419, 0.7355], ["Si", 0.2944, 0.6705, 0.6746], ["Si", 0.002, 0.4118, 0.6724], ["O", 0.6573, 0.3074, 0.6419], ["Hf", 0.2427, 0.5367, 0.9282], ["O", 0.0806, 0.3926, 0.8556], ["Si", 0.3748, 0.0277, 0.828], ["Hf", 0.1304, 0.8148, 0.7467], ["O", 0.2953, 0.6586, 0.6391], ["Si", 0.9681, 0.5893, 0.9298], ["Hf", 0.3766, 0.317, 0.7992]]}, "structure_after_r2scan": {"lattice_angstrom": [[9.228, 5.328, 0.0], [-9.228, 5.328, 0.0], [0.0, 0.0, 45.34]], "sites_fractional": [["Si", 0.9982, 0.4939, 0.6046], ["Si", 0.1625, 0.8347, 0.6057], ["Si", 0.996, 0.0058, 0.6023], ["Si", 0.1715, 0.3346, 0.6032], ["Si", 0.3277, 0.6646, 0.6035], ["Si", 0.3322, 0.168, 0.6041], ["Si", 0.5059, 0.5045, 0.6057], ["Si", 0.6605, 0.8305, 0.6037], ["Si", 0.502, 0.9917, 0.6064], ["Si", 0.6642, 0.3257, 0.6052], ["Si", 0.8309, 0.6662, 0.6043], ["Si", 0.8311, 0.1621, 0.6029], ["C", 0.1605, 0.666, 0.591], ["C", 0.3346, 0.9988, 0.5929], ["C", 0.1669, 0.1665, 0.5891], ["C", 0.3375, 0.5023, 0.5908], ["C", 0.4948, 0.8285, 0.5896], ["C", 0.5018, 0.3346, 0.5917], ["C", 0.6672, 0.6673, 0.5901], ["C", 0.8275, 0.9962, 0.5889], ["C", 0.664, 0.1624, 0.5908], ["C", 0.8314, 0.4967, 0.592], ["C", 0.9978, 0.8353, 0.5915], ["C", 0.0007, 0.3309, 0.5903], ["Si", 0.1652, 0.6667, 0.5492], ["Si", 0.3339, 0.9994, 0.5499], ["Si", 0.1668, 0.1667, 0.5483], ["Si", 0.335, 0.5007, 0.5491], ["Si", 0.499, 0.8325, 0.5487], ["Si", 0.5007, 0.3339, 0.5495], ["Si", 0.6664, 0.6667, 0.5489], ["Si", 0.8319, 0.9989, 0.5482], ["Si", 0.6656, 0.1654, 0.5491], ["Si", 0.8327, 0.4989, 0.5495], ["Si", 0.9995, 0.8336, 0.5492], ["Si", 0.0002, 0.3328, 0.5488], ["C", 0.1667, 0.5, 0.5351], ["C", 0.3333, 0.8333, 0.5351], ["C", 0.1667, 1.0, 0.5351], ["C", 0.3333, 0.3333, 0.5351], ["C", 0.5, 0.6667, 0.5351], ["C", 0.5, 0.1667, 0.5351], ["C", 0.6667, 0.5, 0.5351], ["C", 0.8333, 0.8333, 0.5351], ["C", 0.6667, 1.0, 0.5351], ["C", 0.8333, 0.3333, 0.5351], ["C", 0.0, 0.6667, 0.5351], ["C", 0.0, 0.1667, 0.5351], ["Si", 0.1667, 0.5, 0.4933], ["Si", 0.3333, 0.8333, 0.4933], ["Si", 0.1667, 1.0, 0.4933], ["Si", 0.3333, 0.3333, 0.4933], ["Si", 0.5, 0.6667, 0.4933], ["Si", 0.5, 0.1667, 0.4933], ["Si", 0.6667, 0.5, 0.4933], ["Si", 0.8333, 0.8333, 0.4933], ["Si", 0.6667, 1.0, 0.4933], ["Si", 0.8333, 0.3333, 0.4933], ["Si", 0.0, 0.6667, 0.4933], ["Si", 0.0, 0.1667, 0.4933], ["C", 0.1667, 0.6667, 0.4794], ["C", 0.3333, 0.0, 0.4794], ["C", 0.1667, 0.1667, 0.4794], ["C", 0.3333, 0.5, 0.4794], ["C", 0.5, 0.8333, 0.4794], ["C", 0.5, 0.3333, 0.4794], ["C", 0.6667, 0.6667, 0.4794], ["C", 0.8333, 0.0, 0.4794], ["C", 0.6667, 0.1667, 0.4794], ["C", 0.8333, 0.5, 0.4794], ["C", 0.0, 0.8333, 0.4794], ["C", 0.0, 0.3333, 0.4794], ["Si", 0.1667, 0.6667, 0.4378], ["Si", 0.3333, 0.0, 0.4378], ["Si", 0.1667, 0.1667, 0.4378], ["Si", 0.3333, 0.5, 0.4378], ["Si", 0.5, 0.8333, 0.4378], ["Si", 0.5, 0.3333, 0.4378], ["Si", 0.6667, 0.6667, 0.4378], ["Si", 0.8333, 0.0, 0.4378], ["Si", 0.6667, 0.1667, 0.4378], ["Si", 0.8333, 0.5, 0.4378], ["Si", 0.0, 0.8333, 0.4378], ["Si", 0.0, 0.3333, 0.4378], ["C", 1.0, 0.5, 0.4241], ["C", 0.1667, 0.8333, 0.4241], ["C", 0.0, 0.0, 0.4241], ["C", 0.1667, 0.3333, 0.4241], ["C", 0.3333, 0.6667, 0.4241], ["C", 0.3333, 0.1667, 0.4241], ["C", 0.5, 0.5, 0.4241], ["C", 0.6667, 0.8333, 0.4241], ["C", 0.5, 1.0, 0.4241], ["C", 0.6667, 0.3333, 0.4241], ["C", 0.8333, 0.6667, 0.4241], ["C", 0.8333, 0.1667, 0.4241], ["Si", 1.0, 0.5, 0.3823], ["Si", 0.1667, 0.8333, 0.3823], ["Si", 0.0, 0.0, 0.3823], ["Si", 0.1667, 0.3333, 0.3823], ["Si", 0.3333, 0.6667, 0.3823], ["Si", 0.3333, 0.1667, 0.3823], ["Si", 0.5, 0.5, 0.3823], ["Si", 0.6667, 0.8333, 0.3823], ["Si", 0.5, 1.0, 0.3823], ["Si", 0.6667, 0.3333, 0.3823], ["Si", 0.8333, 0.6667, 0.3823], ["Si", 0.8333, 0.1667, 0.3823], ["C", 0.1667, 0.6667, 0.3684], ["C", 0.3333, 0.0, 0.3684], ["C", 0.1667, 0.1667, 0.3684], ["C", 0.3333, 0.5, 0.3684], ["C", 0.5, 0.8333, 0.3684], ["C", 0.5, 0.3333, 0.3684], ["C", 0.6667, 0.6667, 0.3684], ["C", 0.8333, 0.0, 0.3684], ["C", 0.6667, 0.1667, 0.3684], ["C", 0.8333, 0.5, 0.3684], ["C", 0.0, 0.8333, 0.3684], ["C", 0.0, 0.3333, 0.3684], ["H", 0.1667, 0.6667, 0.3448], ["H", 0.3333, 0.0, 0.3448], ["H", 0.1667, 0.1667, 0.3448], ["H", 0.3333, 0.5, 0.3448], ["H", 0.5, 0.8333, 0.3448], ["H", 0.5, 0.3333, 0.3448], ["H", 0.6667, 0.6667, 0.3448], ["H", 0.8333, 0.0, 0.3448], ["H", 0.6667, 0.1667, 0.3448], ["H", 0.8333, 0.5, 0.3448], ["H", 0.0, 0.8333, 0.3448], ["H", 0.0, 0.3333, 0.3448], ["Si", 0.9988, 0.5087, 0.9984], ["Si", 0.1714, 0.839, 0.001], ["Si", 0.0019, 0.9948, 0.9985], ["Si", 0.1744, 0.3359, 0.9972], ["Si", 0.3318, 0.6656, 0.9992], ["Si", 0.3379, 0.17, 0.0019], ["Si", 0.5025, 0.5028, 0.0014], ["Si", 0.6664, 0.8315, 0.9999], ["Si", 0.5022, 0.0025, 0.0007], ["Si", 0.6666, 0.333, 0.0023], ["Si", 0.8299, 0.6655, 0.0022], ["Si", 0.8322, 0.1688, 0.9987], ["C", 0.1675, 0.6694, 0.0133], ["C", 0.3373, 0.0031, 0.0147], ["C", 0.1659, 0.1662, 0.0126], ["C", 0.3342, 0.5004, 0.0136], ["C", 0.4999, 0.8334, 0.0127], ["C", 0.5023, 0.3368, 0.015], ["C", 0.6663, 0.6684, 0.0159], ["C", 0.836, 0.0018, 0.0114], ["C", 0.6688, 0.167, 0.0154], ["C", 0.833, 0.5004, 0.0145], ["C", 0.0004, 0.8318, 0.0143], ["C", 0.0037, 0.3379, 0.01], ["Si", 0.1666, 0.6669, 0.0552], ["Si", 0.3343, 0.0004, 0.056], ["Si", 0.1659, 0.1666, 0.055], ["Si", 0.3332, 0.4997, 0.0553], ["Si", 0.4997, 0.833, 0.0551], ["Si", 0.5005, 0.3342, 0.0562], ["Si", 0.6662, 0.6668, 0.0564], ["Si", 0.834, 0.0004, 0.0546], ["Si", 0.6671, 0.1664, 0.0561], ["Si", 0.8335, 0.5, 0.0559], ["Si", 1.0, 0.8331, 0.0557], ["Si", 0.001, 0.3343, 0.0541], ["C", 0.1667, 0.5, 0.0693], ["C", 0.3333, 0.8333, 0.0693], ["C", 0.1667, 1.0, 0.0693], ["C", 0.3333, 0.3333, 0.0693], ["C", 0.5, 0.6667, 0.0693], ["C", 0.5, 0.1667, 0.0693], ["C", 0.6667, 0.5, 0.0693], ["C", 0.8333, 0.8333, 0.0693], ["C", 0.6667, 1.0, 0.0693], ["C", 0.8333, 0.3333, 0.0693], ["C", 0.0, 0.6667, 0.0693], ["C", 0.0, 0.1667, 0.0693], ["Si", 0.1667, 0.5, 0.1111], ["Si", 0.3333, 0.8333, 0.1111], ["Si", 0.1667, 1.0, 0.1111], ["Si", 0.3333, 0.3333, 0.1111], ["Si", 0.5, 0.6667, 0.1111], ["Si", 0.5, 0.1667, 0.1111], ["Si", 0.6667, 0.5, 0.1111], ["Si", 0.8333, 0.8333, 0.1111], ["Si", 0.6667, 1.0, 0.1111], ["Si", 0.8333, 0.3333, 0.1111], ["Si", 0.0, 0.6667, 0.1111], ["Si", 0.0, 0.1667, 0.1111], ["C", 0.1667, 0.6667, 0.125], ["C", 0.3333, 0.0, 0.125], ["C", 0.1667, 0.1667, 0.125], ["C", 0.3333, 0.5, 0.125], ["C", 0.5, 0.8333, 0.125], ["C", 0.5, 0.3333, 0.125], ["C", 0.6667, 0.6667, 0.125], ["C", 0.8333, 0.0, 0.125], ["C", 0.6667, 0.1667, 0.125], ["C", 0.8333, 0.5, 0.125], ["C", 0.0, 0.8333, 0.125], ["C", 0.0, 0.3333, 0.125], ["Si", 0.1667, 0.6667, 0.1666], ["Si", 0.3333, 0.0, 0.1666], ["Si", 0.1667, 0.1667, 0.1666], ["Si", 0.3333, 0.5, 0.1666], ["Si", 0.5, 0.8333, 0.1666], ["Si", 0.5, 0.3333, 0.1666], ["Si", 0.6667, 0.6667, 0.1666], ["Si", 0.8333, 0.0, 0.1666], ["Si", 0.6667, 0.1667, 0.1666], ["Si", 0.8333, 0.5, 0.1666], ["Si", 0.0, 0.8333, 0.1666], ["Si", 0.0, 0.3333, 0.1666], ["C", 1.0, 0.5, 0.1804], ["C", 0.1667, 0.8333, 0.1804], ["C", 0.0, 0.0, 0.1804], ["C", 0.1667, 0.3333, 0.1804], ["C", 0.3333, 0.6667, 0.1804], ["C", 0.3333, 0.1667, 0.1804], ["C", 0.5, 0.5, 0.1804], ["C", 0.6667, 0.8333, 0.1804], ["C", 0.5, 1.0, 0.1804], ["C", 0.6667, 0.3333, 0.1804], ["C", 0.8333, 0.6667, 0.1804], ["C", 0.8333, 0.1667, 0.1804], ["Si", 1.0, 0.5, 0.2221], ["Si", 0.1667, 0.8333, 0.2221], ["Si", 0.0, 0.0, 0.2221], ["Si", 0.1667, 0.3333, 0.2221], ["Si", 0.3333, 0.6667, 0.2221], ["Si", 0.3333, 0.1667, 0.2221], ["Si", 0.5, 0.5, 0.2221], ["Si", 0.6667, 0.8333, 0.2221], ["Si", 0.5, 1.0, 0.2221], ["Si", 0.6667, 0.3333, 0.2221], ["Si", 0.8333, 0.6667, 0.2221], ["Si", 0.8333, 0.1667, 0.2221], ["C", 0.1667, 0.6667, 0.236], ["C", 0.3333, 0.0, 0.236], ["C", 0.1667, 0.1667, 0.236], ["C", 0.3333, 0.5, 0.236], ["C", 0.5, 0.8333, 0.236], ["C", 0.5, 0.3333, 0.236], ["C", 0.6667, 0.6667, 0.236], ["C", 0.8333, 0.0, 0.236], ["C", 0.6667, 0.1667, 0.236], ["C", 0.8333, 0.5, 0.236], ["C", 0.0, 0.8333, 0.236], ["C", 0.0, 0.3333, 0.236], ["H", 0.1667, 0.6667, 0.2596], ["H", 0.3333, 0.0, 0.2596], ["H", 0.1667, 0.1667, 0.2596], ["H", 0.3333, 0.5, 0.2596], ["H", 0.5, 0.8333, 0.2596], ["H", 0.5, 0.3333, 0.2596], ["H", 0.6667, 0.6667, 0.2596], ["H", 0.8333, 0.0, 0.2596], ["H", 0.6667, 0.1667, 0.2596], ["H", 0.8333, 0.5, 0.2596], ["H", 0.0, 0.8333, 0.2596], ["H", 0.0, 0.3333, 0.2596], ["O", 0.8255, 0.1484, 0.6386], ["O", 0.2887, 0.085, 0.8284], ["O", 0.3242, 0.3336, 0.7009], ["O", 0.2454, 0.7653, 0.6877], ["O", 0.1914, 0.0413, 0.9197], ["O", 0.0057, 0.7531, 0.9245], ["Si", 0.6818, 0.6021, 0.6629], ["Si", 0.6573, 0.1708, 0.9516], ["O", 0.9993, 0.2486, 0.6781], ["Si", 0.5825, 0.8958, 0.6676], ["O", 0.5337, 0.9722, 0.6953], ["O", 0.0103, 0.9717, 0.9623], ["Si", 0.6568, 0.2751, 0.8378], ["O", 0.6739, 0.7299, 0.7615], ["O", 0.0944, 0.5645, 0.912], ["O", 0.9326, 0.7882, 0.7492], ["O", 0.0594, 0.3507, 0.7982], ["Si", 0.6671, 0.6625, 0.9514], ["O", 0.126, 0.1551, 0.859], ["Si", 0.4328, 0.8499, 0.7791], ["O", 0.3245, 0.182, 0.6394], ["O", 0.5757, 0.9155, 0.7591], ["O", 0.8058, 0.6748, 0.8026], ["Hf", 0.3022, 0.2458, 0.9308], ["O", 0.6652, 0.8053, 0.9641], ["Si", 0.8577, 0.7375, 0.8353], ["O", 0.1848, 0.8648, 0.9654], ["O", 0.8598, 0.2709, 0.7555], ["O", 0.6472, 0.8273, 0.6392], ["O", 0.1896, 0.3263, 0.9052], ["Hf", 0.9661, 0.1703, 0.7699], ["O", 0.6692, 0.3578, 0.8689], ["O", 0.4686, 0.727, 0.6814], ["O", 0.0207, 0.0462, 0.687], ["O", 0.4091, 0.6088, 0.9029], ["O", 0.8379, 0.9883, 0.7392], ["O", 0.5402, 0.1005, 0.8447], ["O", 0.1654, 0.5069, 0.6858], ["O", 0.7573, 0.9754, 0.6815], ["O", 0.8521, 0.3748, 0.6889], ["Si", 0.66, 0.3482, 0.9045], ["Hf", 0.2072, 0.2151, 0.668], ["O", 0.2038, 0.3445, 0.9603], ["O", 0.6624, 0.3138, 0.9664], ["O", 0.1084, 0.573, 0.8197], ["Si", 0.1177, 0.0638, 0.8299], ["O", 0.8195, 0.6619, 0.6404], ["Hf", 0.2704, 0.5463, 0.7856], ["O", 0.2881, 0.7337, 0.7607], ["O", 0.2985, 0.4839, 0.7469], ["O", 0.1141, 0.7943, 0.7919], ["O", 0.8039, 0.17, 0.9624], ["O", 0.9916, 0.4715, 0.6409], ["Si", 0.7159, 0.8993, 0.7647], ["Si", 0.2849, 0.3332, 0.7352], ["O", 0.1902, 0.3436, 0.6387], ["Si", 0.1952, 0.3224, 0.8688], ["Si", 0.7865, 0.6697, 0.7676], ["O", 0.3658, 0.4073, 0.8611], ["Si", 0.9002, 0.085, 0.6626], ["O", 0.9719, 0.6828, 0.8445], ["O", 0.3854, 0.2905, 0.7558], ["O", 0.4228, 0.9824, 0.7949], ["O", 0.5768, 0.3187, 0.8133], ["O", 0.1174, 0.2093, 0.7412], ["O", 0.5155, 0.9686, 0.6418], ["Hf", 0.5467, 0.5626, 0.8827], ["O", 0.3513, 0.1854, 0.9664], ["Si", 0.0056, 0.3978, 0.8277], ["O", 0.2649, 0.8412, 0.8417], ["O", 0.6408, 0.1955, 0.9168], ["O", 0.3418, 0.9786, 0.7347], ["O", 0.5195, 0.5183, 0.9647], ["O", 0.1439, 0.8389, 0.6419], ["O", 0.994, 0.0433, 0.6377], ["O", 0.5198, 0.0238, 0.9645], ["O", 0.3687, 0.4531, 0.8038], ["Hf", 0.8886, 0.8748, 0.7096], ["O", 0.3166, 0.0341, 0.6821], ["O", 0.9895, 0.534, 0.9628], ["O", 0.138, 0.1497, 0.7994], ["O", 0.5346, 0.5231, 0.6422], ["O", 0.5785, 0.2222, 0.7029], ["Si", 0.6804, 0.3293, 0.6763], ["O", 0.8107, 0.4794, 0.9167], ["Si", 0.1858, 0.8686, 0.6762], ["Si", 0.0952, 0.9064, 0.942], ["O", 0.8295, 0.3227, 0.8304], ["O", 0.0224, 0.5805, 0.7383], ["O", 0.9725, 0.9125, 0.834], ["O", 0.5104, 0.3609, 0.9101], ["O", 0.6763, 0.6582, 0.9168], ["Si", 0.1141, 0.7296, 0.8239], ["O", 0.8049, 0.658, 0.9665], ["O", 0.7156, 0.6805, 0.8557], ["O", 0.6787, 0.4744, 0.6835], ["O", 0.0606, 0.8305, 0.7013], ["O", 0.4287, 0.7349, 0.8029], ["Si", 0.4433, 0.046, 0.7054], ["O", 0.7373, 0.509, 0.7557], ["O", 0.7273, 0.72, 0.6888], ["O", 0.3175, 0.6512, 0.9636], ["O", 0.8105, 0.9964, 0.7924], ["Hf", 0.8353, 0.4151, 0.7356], ["Si", 0.3003, 0.66, 0.6739], ["Si", 0.0083, 0.4024, 0.6711], ["O", 0.6599, 0.3004, 0.6417], ["Hf", 0.2416, 0.5257, 0.9287], ["O", 0.0847, 0.375, 0.8562], ["Si", 0.3838, 0.9986, 0.8286], ["Hf", 0.1421, 0.7934, 0.7459], ["O", 0.2987, 0.6571, 0.6386], ["Si", 0.9729, 0.5865, 0.9293], ["Hf", 0.3818, 0.2844, 0.798]]}, "definitions": "The barrier for holes is the channel's valence edge less the insulator's, and that for electrons is the insulator's conduction edge less the channel's. By our own rule, the glass's valence edge passes over one filled level for every 20 anions, which in oxides usually puts it 0.2 to 0.7 eV under the highest, and with nitrogen can put it further. Its conduction edge passes over up to as many empty levels that are spread over fewer than ten atoms.", "run_times": ["r²SCAN and HSE06 on the channel's crystal (8 atoms): 8 s on 16 vCPUs (Intel Xeon).", "melt, quench and vibrations of the glass with PET-MAD, 6 runs (111 atoms): 2,100 to 2,562 s each on 4 vCPUs (AMD EPYC).", "r²SCAN relaxation of the glass in the DFT code, 6 runs (111 atoms): 136 to 384 s each on 16 vCPUs (AMD EPYC, Intel Xeon).", "levels of the glass in the DFT code, once with HSE06 and twice with dielectric-dependent PBE0, 6 runs (111 atoms): 381 to 595 s each on 16 vCPUs (AMD EPYC, Intel Xeon).", "melt and quench of the insulator on the channel with PET-MAD, 10 runs (282 atoms): 1,130 to 2,326 s each on 16 vCPUs (AMD EPYC).", "r²SCAN relaxation of the stack in the DFT code, 10 runs (378 atoms): 210 to 433 s each on 16 vCPUs (AMD EPYC, Intel Xeon)."]}